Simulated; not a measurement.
{"series": "Sb on Sr's site in different crystals", "what_changes": "the host, in order of its band gap", "about": "These values are gathered from the members' own records, and the series may have further members that aren't given here. A pair of members is compared in the methods that have both. The methods disagree on it if two put it in opposite orders, each by more than any stated margin, and it's otherwise too close to tell if one is within that margin. Signs are counted likewise. A percentage is null where the mean size is within the margin. Agreement between methods doesn't show that they're right.", "quantities": [{"quantity": "formation energy from the elements at 0 K, with the Fermi level in mid-gap, in eV", "methods_and_checks": ["The guest comes from its element at 0 K, and any atom that it replaces returns to its own, so no compound limits their chemical potentials. The Fermi level is in the middle of HSE06's gap, and each method has its own lowest charge there. The elements have r²SCAN's structures and magnetic orders in each method, but for weak moments and moves worth under 0.05 eV, and any change that r²SCAN found in a larger supercell is added in each. Unless it's noted otherwise, the r²SCAN and rev-vdW-DF2 values are VASP's, shifted by our DFT code's difference from it on single points in r²SCAN. The HSE06 value comes from the same code and supercells as its levels, with no dispersion forces. The rev-vdW-DF2 value comes from single points in VASP on r²SCAN's structures and spins, at each charge within 0.5 eV of the lowest in r²SCAN. HSE06's and rev-vdW-DF2's formation energies haven't been checked against measurements."], "members": [{"member": "SrTiO3 (Pm-3m)", "note": "The host is probably unstable at 0 K.", "r²SCAN": 4.56, "rev-vdW-DF2": 4.39}, {"member": "SrBi2Ta2O9 (Cmc2_1)", "r²SCAN": 4.81, "HSE06": 4.67, "rev-vdW-DF2": 4.54}], "agreement": {"margin": 0.1, "all methods": {"on_each_member's_sign": {"agree": 2, "disagree": 0}, "on_each_pair's_order": {"agree": 1, "disagree": 0}}, "rev-vdW-DF2 against r²SCAN": {"on_each_member's_sign": {"agree": 2, "disagree": 0}, "on_each_pair's_order": {"agree": 1, "disagree": 0}, "mean_difference": -0.22, "mean_absolute_difference_as_percent_of_the_mean_size": 4.7, "mean_absolute_difference_in_changes_between_members_as_percent_of_their_mean_size": 40.0}}}]}